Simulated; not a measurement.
{"formula": "Cs3Bi2ScS6", "space_group": "C2/m", "property": "effective masses", "method": {"name": "r²SCAN+rVV10 without spin–orbit coupling or phonons, as the bare bands' conductivity masses, averaged over each edge's carriers at 300 K", "program": "The DFT code and BoltzTraP2 26.3.1", "known_error": "Without spin–orbit coupling, masses in compounds of Tl, Pb, Bi, Po or At can be far off, and in our tests on two lead chalcogenides were about four times the measured ones or more."}, "notes": ["A carrier's mass is the harmonic mean over directions.", "The distance to the next band is the least at one k-point, among the states within 0.1 eV of the edge.", "Spin–orbit coupling on its heavy atoms can change the masses markedly.", "Coordinates of k are in the reciprocal axes of the conventional cell.", "The remaining notes are on the crystal's structure and ground state.", "Without spin–orbit coupling, the gap in r²SCAN+rVV10 of a compound of Pb, Bi or Po can be far wider than the real one, as it is in PbTe and Bi₂Te₃.", "With spin–orbit coupling a gap in r²SCAN+rVV10 is usually too narrow, so it needn't be nearer the real one than the gap without."], "structure": {"cell": {"a": 7.05, "b": 12.204, "c": 8.309, "beta": 106.43}, "sites": [["Cs", "2a", 0, 0, 0], ["Cs", "4g", 0, 0.3279, 0], ["Bi", "4h", 0, 0.1663, 0.5], ["Sc", "2d", 0, 0.5, 0.5], ["S", "4i", 0.2496, 0, 0.686], ["S", "8j", 0.2173, 0.3437, 0.6834]], "relaxed_in": "r²SCAN+rVV10", "starting_structure": "a calculated one from the Alexandria database"}, "values": {"electron_mass_mₑ": 0.57, "electron_masses_by_direction_mₑ": {"at 2° from a": 0.38, "along b": 0.42, "at 2° from the normal to the ab plane": 3.5}, "electron_density_of_states_mass_mₑ": 0.76, "effective_density_of_conduction_states_at_300_K_per_cm3": 1.7e+19, "conduction_bottom_at": "zone-boundary point k = (0, 0, 0.5)", "distance_to_the_next_conduction_band_eV": 0.62, "hole_mass_mₑ": 0.88, "hole_masses_by_direction_mₑ": {"at 2° from a": 0.6, "along b": 0.65, "at 2° from the normal to the ab plane": 4.8}, "hole_density_of_states_mass_mₑ": 3.2, "effective_density_of_valence_states_at_300_K_per_cm3": 1.4e+20, "valence_top_at": "zone-boundary point k = (0, 1, 0.5)", "distance_to_the_next_valence_band_eV": 0.31}, "ground_state": {"method": "r²SCAN+rVV10", "program": "dft", "energy_above_hull_meV_per_atom": 3, "magnetic_order": "none"}, "run_times": {"this_property": ["r²SCAN+rVV10 single point with band energies, 6 runs (12 atoms, 30 k-points): from 6 s (bands at 63 k-points) to 50 s (bands at 320 k-points) on 16 vCPUs, summing to 2.8 min.", "BoltzTraP2, band interpolation and Boltzmann transport (12 atoms, 3 bands, 621 irreducible k-points): 31 s on 4 vCPUs (AMD EPYC).", "Together these used 47 vCPU-minutes."]}}